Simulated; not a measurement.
{"formula": "Ba3CaRh2O9", "space_group": "P-3m1", "property": "band gap", "method": {"name": "HSE06, without phonons or spin–orbit coupling", "program": "dft", "known_error": "In our one test on a magnet of a 4d or 5d metal HSE06's gap was about 2 eV wider than the measured one, and in 44 magnetic insulators of 3d metals it missed by 0.7 eV on average."}, "notes": ["The least direct gap is taken within one spin.", "HSE06's band edges were sought on its k-mesh, at points where the ground state's bands lie at or near their edges, and where its own levels pointed to a narrower gap. So a place that symmetry doesn't fix is usually taken from those bands, and is only rough.", "Coordinates of k are in the reciprocal axes of the conventional cell.", "The remaining notes are on the crystal's structure and ground state.", "Without a U, r²SCAN can turn an insulating oxide or halide with moments into a metal.", "r²SCAN can give a metal moments that are too large, or that the real one lacks, and can choose the wrong order."], "caution": "Some of these results are doubtful; see the notes after them.", "values": {"band_gap_eV": 0.34, "gap_type": "indirect", "valence_top_at": "near k = (0.2, 0.2, 0.5)", "conduction_bottom_at": "Γ", "least_direct_gap_eV": 0.62, "least_direct_gap_at": "near k = (0.2, 0.2, 0.5)"}, "structure": {"cell": {"a": 5.802, "c": 7.157}, "sites": [["Ba", "1a", 0, 0, 0], ["Ba", "2d", "1/3", "2/3", 0.3309], ["Ca", "1b", 0, 0, 0.5], ["Rh", "2d", "1/3", "2/3", 0.8403], ["O", "3e", 0.5, 0, 0], ["O", "6i", 0.179, 0.821, 0.686]], "relaxed_in": "r²SCAN", "starting_structure": "a calculated one from the Alexandria database"}, "ground_state": {"method": "r²SCAN", "program": "dft", "energy_above_hull_meV_per_atom": 9, "band_gap_eV": 0.0, "magnetic_order": "ferromagnetic", "kind_of_order_is_decided_in_this_method": false}, "notes_on_the_results": {"notes": ["Both edges belong to the minority spin.", "HSE06's state is the lower of two that were found with the d or f orbitals filled differently, by 11 meV per atom.", "HSE06 can hold up moments and open a false gap in a compound of a 4d or 5d metal that is really a metal, as many ruthenates and molybdates are.", "The remaining notes are on the crystal's structure and ground state.", "The crystal lies 9 meV per atom above another structure of this formula, one built by analogy with a form of Ba₃CaIr₂O₉, in space group C2/c.", "The magnetic order is undecided, since the lowest states are too close to rank with confidence.", "The Rh ions lie on a symmetry axis and, by a rough count from the net moment, may have their d level partly filled, and no run started from a Jahn–Teller distortion that alternates from ion to ion. So r²SCAN could have missed a gap that needs such a distortion, or an order of the orbitals or charges.", "The ground state leaves out spin–orbit coupling, which is strong on Rh, and can change or remove the moments, and with them the order and any gap."]}, "run_times": {"this_property": ["HSE06 single point with band energies, 3 runs (15 atoms, 100 k-points, spin-polarised): from 77 s to 3.9 min (both of those: bands at 7 k-points) on 16 vCPUs (AMD EPYC), summing to 8.8 min.", "PBEsol+U single point, 3 runs (15 atoms, 18 k-points, spin-polarised): 7 to 13 s each on 4 vCPUs (AMD EPYC), summing to 33 s.", "PBEsol+U search for the lowest filling of the orbitals (15 atoms, 18 k-points, spin-polarised, light settings): 2.3 min on 4 vCPUs (AMD EPYC).", "PBEsol+U single point (15 atoms, 18 k-points, spin-polarised): 19 s on 4 vCPUs (AMD EPYC).", "Together these used 2.6 vCPU-hours."]}}